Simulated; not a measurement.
{"formula": "Ni7PdPt3", "space_group": "P1", "property": "Bader charges", "method": {"name": "r²SCAN, with Bader's analysis of the density", "program": "our DFT code", "known_error": "In our tests on over 100 crystals, our DFT code's and VASP's mean charges of an element differed by 0.01 e in the median, and by about 0.3 e at most, in perchlorates, where our DFT code's match a calculation with all the electrons."}, "notes": ["A Bader charge is not an oxidation state: in a salt it's usually smaller, and in an alloy it also counts how the atoms share the space.", "Our own script averages the atoms' charges, and gives any maximum of the density on a bond between two like atoms of a non-metal or metalloid to those atoms.", "Electrons between the atoms, as in an electride, count as an atom's unless the density has a maximum there.", "The values leave out spin–orbit coupling.", "The remaining notes are on the crystal's structure and ground state.", "r²SCAN can give a metal moments that are too large, or that the real one lacks, and can choose the wrong order."], "values": {"mean_charges_e": {"Ni": 0.26, "Pd": -0.22, "Pt": -0.53}, "mean_basin_volumes_Å3": {"Ni": 10.5, "Pd": 14.3, "Pt": 16.4}}, "structure": {"cell": {"a": 4.478, "b": 5.787, "c": 5.847, "alpha": 107.29, "beta": 104.66, "gamma": 96.64}, "sites": [["Ni", "1a", 0, 0, 0], ["Ni", "1a", 0.0905, 0.8199, 0.3632], ["Ni", "1a", 0.1856, 0.6386, 0.7267], ["Ni", "1a", 0.3609, 0.2744, 0.4611], ["Ni", "1a", 0.4562, 0.0922, 0.8146], ["Ni", "1a", 0.7319, 0.5489, 0.9144], ["Ni", "1a", 0.8283, 0.366, 0.2763], ["Pd", "1a", 0.2763, 0.4492, 0.0947], ["Pt", "1a", 0.5417, 0.9179, 0.1693], ["Pt", "1a", 0.6415, 0.7239, 0.5553], ["Pt", "1a", 0.9122, 0.192, 0.6376]], "relaxed_in": "r²SCAN", "starting_structure": "a calculated one from the Alexandria database"}, "ground_state": {"method": "r²SCAN", "program": "our DFT code", "energy_above_hull_meV_per_atom": 34, "magnetic_order": "ferromagnetic"}, "run_times": {"this_property": ["Our DFT code, r²SCAN single point with Bader charges (11 atoms, 672 k-points, spin-polarised): 13 min on 16 vCPUs (Intel Xeon)."]}}